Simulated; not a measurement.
{"formula": "Sc3Ru3Ge2P", "space_group": "P-62m", "property": "optical response and colour of a metal", "method": {"name": "r²SCAN", "program": "dft", "known_error": "In our tests on 21 metals, its reflectance near 633 nm missed the measured one by 4 percentage points in the median, but by 19 to 28 in copper, TiN and AuAl₂, and in an earlier test by 38 in VN."}, "notes": ["The spectrum is that of independent particles, without local fields or spin–orbit coupling. The free electrons' damping isn't calculated, but taken as 0.1 eV. The transitions between bands are smeared by 0.1 eV, and their lifetimes, which would smooth peaks and dips, are left out.", "A reflectance is a flat surface's at normal incidence, and the colour is that of its mirror reflection in daylight. They and ε are means over polarisations. The film is free-standing and has that mean ε, and the sunlight is AM1.5G. The sphere is far smaller than the wavelength, and a value for a range is a mean over photon energy. The dip is the lowest clear local minimum from 390 to 750 nm, and its place is only rough.", "The lowest plasmon is taken as the first energy at which ε₁ rises through zero with an ε₂ under 2, or under 5 if that zero is sharp. The strongest peak of energy loss can lie far higher. Over 8 eV ε₁ often grazes zero, so the plasmon can be many eV wide, and another zero could have counted. Its energy hasn't been tested against measurement."], "caution": "Some of these results are doubtful; see the notes after them.", "values": {"unscreened_plasma_energy_of_free_electrons_eV": 3.95, "least_unscreened_plasma_energy_over_polarisations_eV": 1.0, "polarisation_of_plasmon_and_onset": "along c", "lowest_plasmon_eV": 19.02, "interband_onset_eV": null, "reflectance_percent": {"450 nm": 46, "550 nm": 47, "633 nm": 50, "650 nm": 50}, "permittivity_at_633_nm": {"ε1": 9.7, "ε2": 19}, "dip_in_reflectance": {"wavelength_nm": 460, "reflectance_percent": 46}, "interband_ε2": {"0.5 eV": 6.9, "0.75 eV": 3.0, "1 eV": 10, "1.25 eV": 17, "1.5 eV": 20, "2 eV": 18, "3 eV": 19, "5 eV": 9.8}, "colour_CIELAB": {"L*": 74, "a*": 0, "b*": 1, "C*": 1}, "sunlight_absorbed_by_an_opaque_piece_percent": 47, "daylight_through_a_10_nm_film_percent": 24, "width_of_hyperbolic_range_eV": 0.7, "absorption_of_a_small_sphere_in_water_um2_per_um3": {"400 to 700 nm": 11, "700 to 1350 nm": 4.3}, "mean_interband_ε2_from_800_to_2500_nm": 11}, "structure": {"cell": {"a": 6.858, "c": 3.465}, "sites": [["Sc", "3f", 0.3975, 0, 0], ["Ru", "3g", 0.7614, 0, 0.5], ["Ge", "2d", "1/3", "2/3", 0.5], ["P", "1a", 0, 0, 0]], "relaxed_in": "r²SCAN", "starting_structure": "a calculated one from the Open Quantum Materials Database"}, "ground_state": {"method": "r²SCAN", "program": "dft", "energy_above_hull_meV_per_atom": 13, "magnetic_order": "none"}, "notes_on_the_results": {"notes": ["The free electrons' plasma energy is 3.95 eV (1.0 across c and 6.7 along c). The plasmon is given for light polarised along c, where the crystal conducts best. That polarisation's ε₁ first rises through zero at 2.05 eV, but with an ε₂ of 10 that is too damped to count as a plasmon. The lowest zero that is sharp, or has little loss, is the plasmon at 19.02 eV.", "Up to 8 eV, the mean ε₂ of the transitions between bands has local peaks of 20 at 1.6 eV and 23 at 3.2 eV. For light polarised along c, the ε₂ of the transitions between bands is already over 1 at 0.3 eV, the lowest energy that is looked at, so no onset is given. A clear window, in which it stays under 1 just above the plasmon, is looked for only where the plasmon lies under 5 eV.", "At 633 nm, by axis, ε is 15 + 22i across c and −1.7 + 11i along c. Depending on the polarisation, it reflects 51% across c and 48% along c, a contrast of 3 points.", "The absorption of a small sphere of it in water has no strong, clear peak between 0.5 and 5 eV, but rises to 54 μm² per μm³ by 5 eV. The sphere's plasmon needs ε₁ near −3.5 and a small ε₂.", "From 0.3 eV, the lowest energy that is looked at, to 1.00 eV the crystal is hyperbolic: ε₁ is negative for one polarisation and positive for another, and in both larger in size than ε₂. The loss matters least at 0.67 eV, where ε is 22 + 4.7i across c and −75 + 16i along c. Its upper end is set by the negative ε₁, and just beyond it ε is −20 + 20i along c.", "Its free electrons move almost only along one direction. Such a metal often opens a gap by a Peierls distortion, which needs a larger cell or less symmetry than the relaxation allows."]}, "run_times": {"this_property": ["r²SCAN single point with independent-particle optics (9 atoms, 637 k-points, 133 bands, k·p interpolation between the k-points): 1.8 min on 4 vCPUs (AMD EPYC)."]}}